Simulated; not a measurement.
{"formula": "NiP2", "space_group": "C2/c", "property": "each d shell's own U and V, and the gap and moments with them", "method": {"name": "linear response for U and V in r²SCAN, starting from the crystal as relaxed in r²SCAN", "program": "dft", "settings": {"element": "Ni"}, "run_in": "r²SCAN+U+V", "as_run": ["The DFT code calculated U and V by linear response in r²SCAN, without spin and with no atom moved, and repeated that until they were self-consistent."], "by_quantity": ["band gap: r²SCAN with its own U and V"], "in_general": "U, the repulsion within a d shell, and V, that with the ligands' p shells, come from their occupations' response to shifted levels, self-consistently in r²SCAN, on the ground state's structure and magnetic order. A U belongs to its functional and orbitals, here the 2+ ions'. Gaps missed measured ones by 0.4 eV on average in chlorides, bromides and chalcogenides, and 1 in oxides. MnF₂'s is over 3 eV too narrow. The DFT code calculates the states, their responses and each U and V. Our own scripts take means, gaps and orbitals' shares from its outputs, and the middle of any V that it gives only as a range.", "caveats": ["U and V are calculated, but the orbitals on which they act were chosen here partly for giving gaps nearer to some measured ones, perhaps including this crystal's."]}, "notes": ["The DFT code calculated U and V by linear response in r²SCAN, without spin and with no atom moved, and repeated that until they were self-consistent."], "values": {"mean_U_by_linear_response_in_r²SCAN_in_eV": 10.58, "mean_V_to_the_ligands_by_linear_response_in_r²SCAN_in_eV": 0.53, "band_gap_by_r²SCAN+U+V_in_eV": 0.78, "band_gap_by_r²SCAN+U_with_its_own_U_and_no_V_in_eV": 0.75, "largest_moment_of_an_atom_by_r²SCAN+U+V_in_μB": 0}, "structure": {"cell": {"a": 6.472, "b": 5.574, "c": 5.596, "beta": 119.16}, "sites": [["Ni", "4c", 0.25, 0.25, 0], ["P", "8f", 0.1953, 0.115, 0.3332]], "relaxed_in": "r²SCAN", "starting_structure": "a measured one from the Crystallography Open Database"}, "notes_on_the_results": {"notes": ["U: Ni 10.58 eV. V: Ni–P 0.53 eV at 2.19 Å.", "Raising the d levels of one Ni atom drives electrons out of its shell at 0.209 per eV with the potential held, and at 0.0669 once the other electrons have responded. U is roughly the difference of those two rates' reciprocals.", "Occupations of the natural d orbitals, out of 1: Ni, 8.89 electrons, 0.96 × 4, 0.60 of each spin.", "Band gap: U and V give 0.78 eV, the same U alone gives 0.75 eV, and plain r²SCAN gives 0.48 eV.", "Within 0.3 eV of the k-mesh's band edges, the valence band is 81% P p and 7% Ni d, and the conduction band 60% Ni d, 23% P p and 17% other orbitals. Here d is counted on the 2+ ions' orbitals, and the other orbitals are all the rest, such as s bands and the other cations' empty shells."]}, "run_times": {"this_calculation": ["r²SCAN+U+V self-consistent Hubbard parameters by DFPT with ground states and bands (6 atoms, 18 k-points, 18-point q-mesh): 5.1 min on 4 vCPUs (Intel Xeon)."]}}